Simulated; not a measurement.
{"material": "amorphous Ge₁₀Se₅₇S₃₃", "nominal_atomic_percent": {"Ge": 10.0, "S": 33.0, "Se": 57.0}, "how_its_cells_were_made": "A learned potential (a NEP) cooled 6 melts of about 100 atoms (starting temperature 1200 K) at 0.7 K/ps, under 0.3 GPa, and another, PET-MAD, annealed them. VASP, in r²SCAN+rVV10 without spin, then relaxed each glass's atoms and volume at 0 K. The melts were cooled under a load, which was chosen to bring six trial glasses near their measured densities. So fast a quench leaves more disorder than a real glass has, and the composition may really crystallise or unmix.", "cells": 6, "density": {"method": "The volume that VASP's r²SCAN+rVV10 gave after the learned potential's quench.", "known_error": "It was about 4% under the measured density in 32 chalcogenide glasses and films.", "g_per_cm3": 3.55}, "thermal_conductivity": {"method": "Calculated by the harmonic theory of Allen and Feldman, in r²SCAN+rVV10 without spin, by our plane-wave PAW DFT code. That relaxed each cell's atoms again at its volume, to 0.003 eV/Å, and found its force constants by perturbation theory, at 300 eV and Γ. They were interpolated to 4×4×4 wavevectors, with the long-ranged forces of the Born charges. A mode's diffusivity sums its couplings to the others by the heat flux, and we gave that sum's delta function a Gaussian's standard deviation of 0.43 to 0.45 meV, which is four spacings of the lower half of the modes. The modes have Bose–Einstein statistics, and the structure is frozen at every temperature. Anharmonicity, the long free paths of sound waves, any electrons' heat and a film's interfaces are left out.", "known_error": "It usually reads low, and it failed its check on changes. For about 35 chalcogenide glasses and films at room temperature, it gave a median of about 0.75 of the measured value, and 0.6 to 1.15 for eight in ten. Most bulk selenides read about 0.7, as did Ge₂Sb₂Te₅, the best-measured film, while one laboratory's films and two Te-rich glasses mostly read high. It followed the changes among bulk Ge–Ga–Se glasses, but among like tellurides it did worse than assuming none. Other temperatures are unchecked, and many such glasses soften or crystallise below 600 K.", "numerical_tests": "In tests on about ten chalcogenide cells, another k-point moved the value at 300 K by up to 4%, and the recommended 500 eV by about 1% at most. Leaving out the Born charges' forces lowered it by 2 to 6%. VASP's force constants, with our own sum, gave 7% more in one cell. Twice the atoms moved GeSe₂'s by −1 ± 3%.", "cautions": ["Some of these results are doubtful; see the notes after them."], "at_300_k_w_per_m_k": 0.127, "its_standard_error_over_the_cells": 0.001, "by_cell_at_300_k_w_per_m_k": {"1": 0.125, "2": 0.127, "3": 0.132, "4": 0.126, "5": 0.126, "6": 0.127}, "thermal_diffusivity_at_300_k_mm2_per_s": 0.0976, "by_temperature_w_per_m_k": {"100 K": 0.118, "150 K": 0.123, "200 K": 0.125, "250 K": 0.126, "300 K": 0.127, "400 K": 0.128, "500 K": 0.128, "600 K": 0.128}, "notes_on_the_results": {"cautions": ["In cells 2 and 3, some interpolated modes away from Γ are imaginary, and are left out."]}}, "minimum_thermal_conductivity": {"method": "Cahill and Pohl's formula, for comparison, with the speeds of sound from Voigt's averages of VASP's r²SCAN+rVV10 elastic constants. For those a learned potential proposed how the ions follow a strain.", "known_error": "It reads high. For about 35 chalcogenides, the value at 300 K was a median 1.3 times the measured one, and 1.1 to 2.1 for eight in ten. Such cells' Young's moduli average about 14% under the measured ones, so the speeds are probably a little low.", "longitudinal_and_transverse_speeds_km_per_s": [2.16, 1.16], "at_300_k_w_per_m_k": 0.26, "at_high_temperature_w_per_m_k": 0.26}, "thermodynamics": {"method": "Our harmonic sums over the same r²SCAN+rVV10 modes of our DFT code, at constant volume.", "known_error": "They weren't checked against measurements. They leave out anharmonicity, expansion, the glass transition and the configurational entropy.", "heat_capacity_j_per_g_k": {"100 K": 0.251, "150 K": 0.306, "200 K": 0.337, "250 K": 0.355, "300 K": 0.366, "400 K": 0.379, "500 K": 0.385, "600 K": 0.388}, "vibrational_entropy_at_300_k_j_per_k_and_mole_of_atoms": 39.3, "zero_point_energy_mev_per_atom": 31.9}, "vibrations": {"method": "Our sums over the same harmonic r²SCAN+rVV10 modes and Allen–Feldman diffusivities of our DFT code, with the cells pooled. A participation ratio is 1 where all atoms share a mode's energy equally.", "known_error": "They weren't checked against measurements. In four cells of various glasses, VASP's wavenumbers agreed within about 5 cm⁻¹ (root mean square). So small a cell describes the lowest band poorly, and overstates a localised mode's participation ratio.", "columns": ["per cent of the modes", "their mean diffusivity in mm²/s", "per cent of the conductivity at 300 K", "their mean participation ratio at Γ", "per cent of the infrared intensity at Γ, by the Born charges of every cell"], "by_wavenumber_per_cm": {"0 to 50": [18.1, 0.272, 54.6, 0.42, 1.0], "50 to 100": [20.9, 0.135, 31.0, 0.39, 3.8], "100 to 150": [15.2, 0.062, 10.2, 0.28, 6.7], "150 to 200": [8.1, 0.017, 1.4, 0.1, 5.7], "200 to 250": [8.9, 0.008, 0.7, 0.07, 8.9], "250 to 300": [9.4, 0.009, 0.8, 0.06, 17.9], "300 to 350": [5.7, 0.007, 0.4, 0.05, 16.3], "350 to 400": [10.0, 0.01, 0.9, 0.05, 33.7], "400 to 450": [2.1, 0.001, 0.0, 0.03, 4.9], "450 to 500": [1.2, 0.001, 0.0, 0.02, 0.8], "500 to 550": [0.3, 0.002, 0.0, 0.03, 0.3], "550 to 600": [0.1, 0.0, 0.0, 0.02, 0.1]}}, "dielectric_response": {"method": "Perturbation theory in r²SCAN+rVV10 by our DFT code, on one shifted k-point, with the ions' part from the harmonic modes at Γ. One soft mode can dominate that part in a cell, so these are medians over every cell.", "known_error": "These weren't checked against measurements, and defect levels in a quenched cell's gap can inflate them. In 99 chalcogenide cells the electronic constant was a median 6% above that of a method in VASP, and the static one 9%.", "electronic_dielectric_constant": 6.05, "static_dielectric_constant": 7.2, "mean_born_charges_e": {"Ge": 2.43, "S": -0.56, "Se": -0.1}}, "run_times": ["r²SCAN+rVV10 relaxation, perturbation theory with a field and Allen–Feldman sums in our DFT code, 6 runs (100 atoms): 810 to 1,027 s each on 16 vCPUs (AMD EPYC)."]}